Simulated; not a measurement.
{"formula": "BaCdB2O5", "space_group": "C2", "property": "refractive index and optical absorption", "method": {"name": "r²SCAN by independent particles, moved to HSE06's gap, without excitons, local fields, phonons or spin–orbit coupling", "program": "dft", "known_error": "In our tests on 54 crystals with direct gaps over 1.2 eV, it missed the refractive index measured below the gap by 3% on average, while Abbe numbers were about a quarter too high, and absorption near the edge was often only half the measured."}, "notes": ["The remaining notes are on the crystal's structure and ground state.", "The gap in r²SCAN is typically 20 to 30% too narrow, by our tests."], "caution": "The crystal's structure or ground state is in some doubt; see the notes after the results.", "structure": {"cell": {"a": 6.665, "b": 9.419, "c": 3.975, "beta": 93.66}, "sites": [["Ba", "2a", 0, 0, 0], ["Cd", "2b", 0, 0.399, 0.5], ["B", "4c", 0.1733, 0.699, 0.3747], ["O", "2b", 0, 0.7627, 0.5], ["O", "4c", 0.2143, 0.2816, 0.8236], ["O", "4c", 0.228, 0.5637, 0.4553]], "relaxed_in": "r²SCAN", "starting_structure": "a calculated one, made by putting other elements into a structure from the Materials Project or the Crystallography Open Database and relaxing it with the learned potential PET-OMat"}, "values": {"refractive_index_at_long_wavelengths": 1.71, "electronic_permittivity": 2.92, "refractive_index_at_589_nm": 1.73, "refractive_index_at_589_nm_by_polarisation": {"at 18° from c": 1.69, "at 15° from a": 1.75, "along b": 1.75}, "birefringence_at_long_wavelengths": 0.059, "birefringence_at_589_nm": 0.062, "abbe_number": 51, "onset_of_direct_absorption_at_1_per_μm_eV": 4.98, "onset_above_band_gap_eV": 0.44, "onset_of_direct_absorption_at_10_per_μm_eV": 6.47, "direct_absorption_at_589_nm_per_μm": 0, "efficiency_of_an_ideal_solar_cell_0.5_μm_thick_by_direct_absorption_percent": 0.0}, "ground_state": {"method": "r²SCAN", "program": "dft", "energy_above_hull_meV_per_atom": 26, "magnetic_order": "none"}, "notes_on_the_results": {"notes": ["Every transition is moved up by 1.17 eV, which makes the least direct gap 4.91 eV, as in HSE06. The band gap in HSE06 is 4.54 eV, and without phonons nothing is absorbed between the two.", "The transition across r²SCAN's least direct gap, at Γ, is weak: its Kane energy 2|p|²/m is 0.28 eV, as a mean over polarisations. The first transition at that point whose mean Kane energy is 1 eV or more lies 2.69 eV higher.", "Some polarisation reaches 1 per μm at 4.94 eV, and at 5.40 eV all of them do, a spread of 0.45 eV. The first polarisation lies along c and the last at 33° from a, 59° apart.", "Up to 12 eV, the mean ε₂, smoothed by 0.1 eV, has peaks of 3.2 at 9.6 eV and 3.3 at 10.3 eV.", "The onsets share the error of HSE06's gap. In our tests on crystals other than halides to which it gave 4 to 6 eV, HSE06 missed 14 measured band gaps by 0.4 eV on average, nearly always too narrow, and 28 edges of absorption by as much, either way.", "The remaining notes are on the crystal's structure and ground state.", "Another structure of this formula, one built by analogy with a form of SrCdB₂O₅, in space group C2/c, lies 24 meV per atom below the crystal."]}, "run_times": {"this_property": ["HSE06 single point with band energies (9 atoms, 54 k-points, bands at 5 k-points): 12 s on 16 vCPUs (AMD EPYC).", "r²SCAN single point with independent-particle optics (9 atoms, 120 k-points, 60-point k-mesh for the optics, 66 bands, k·p interpolation between the k-points): 23 s on 4 vCPUs (Intel Xeon).", "r²SCAN single point with independent-particle optics (9 atoms, 120 k-points, 1 k-point for the optics, 22 empty bands): 15 s on 4 vCPUs (Intel Xeon).", "Together these used 5.7 vCPU-minutes."]}}